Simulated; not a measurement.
{"formula": "SiC", "crystal": "3C-SiC", "space_group": "F-43m", "property": "how much a point defect lowers the lattice thermal conductivity", "of": {"defect": "Al between the atoms", "charge": 3, "unpaired_electrons": 0, "masses_amu": {"Al": 27.0}, "1e20_per_cm3_as_percent_of_the_atoms": 0.1}, "series": ["Defects between the atoms in 3C-SiC, at a charge of +3, as scatterers of heat", "Al between the atoms in 3C-SiC, at each charge, as a scatterer of heat", "Al between the atoms in different crystals, at a charge of +3, as a scatterer of heat"], "method": {"programs": "VASP 6.6.1 for the forces, phono3py 4.13 for three-phonon scattering and the Boltzmann equation, FourPhonon 1.3 for four-phonon scattering, and our own scripts for the sum over the three lowest branches, isotope scattering (by Tamura's formula), relaxations, force constants and T-matrix", "steps": ["The defect's spin and starting structure were taken from a separate search of ours in VASP, among several structures. By that search's energies in r²SCAN, set against HSE06's band edges, this is its stable charge for Fermi levels from 0 to 1.69 eV above the valence-band top, in a gap of 2.23 eV.", "It was relaxed in r²SCAN in supercells of 64 and 216 sites, and from r²SCAN's structure in HSE06 and in PBEsol in 64, each at that method's own lattice constants, in a uniform background charge. Since one k-point can distort a defect in the small supercell, r²SCAN relaxed it there with 4 symmetric ones, and the force that one alone then leaves was taken out of the other two methods' relaxations. Its distances and stretching constants are given for the large supercell in r²SCAN, and for the small one in the other two.", "In each of those, force constants were calculated for the guest and its first neighbours, and for any far-moved or spin-bearing atoms and their neighbours, by moves of ±0.02 Å, with symmetry used for equivalent atoms. HSE06 and PBEsol take the change from the small supercell to the large one from r²SCAN. Further out, to about 8 Å, the change in the force constants comes from the defect's strain and the pure crystal's third-order constants.", "Each phonon's rate of scattering is the T-matrix's, which holds to all orders for one defect in an endless crystal (after Mingo and others, 2010). It's averaged over the defect's orientations, multiplied by the concentration, and added to the phonon's other rates. A rate that is given for a frequency is a weighted mean over the phonons within about 12% of it, each scaled to it as the fourth power (or within about 20% and as the square, for the pure crystal's). So near a sharp resonance it can be far from the rate at that very frequency. Mass and bonds interfere, so their separate parts don't add up to the whole. A resonance here is a frequency at which one scattering channel's phase shift rises through an odd multiple of π/2, where that channel scatters as strongly as it can. It may be sharp or very broad, and is counted only if the shift goes on by at least 0.1π before it falls back. The shifts are found with the crystal's spectrum smoothed over about 0.2% of its highest frequency, so a resonance that needs a sharper feature of that spectrum, such as a flat band's edge, isn't counted. In 200 tests on coarser grids of frequencies and wavevectors, 96% gave the same result within 3%. In the others the lowest resonance moved by up to 60%, or was found on only one grid.", "The pure crystal was relaxed in each method, at 0 K and with no thermal expansion. HSE06's was relaxed in r²SCAN with the hybrid's change in the forces and stress added, as found in a supercell of 64 atoms.", "Its harmonic force constants come from moving each atom by ±0.02 Å, in r²SCAN in a supercell of 216 atoms. HSE06's and PBEsol's are those, plus the method's own difference from r²SCAN in 64 atoms. Each supercell has one k-point, away from Γ, and a cutoff of 420 eV. The dipoles' long-range part has VASP's Born charges in PBEsol, and the electronic permittivity in r²SCAN from our DFT code. It's multiplied by 1.02 in HSE06 and 0.92 in PBEsol, as fitted to their distant force constants.", "Its third- and fourth-order constants were fitted to the forces in small, randomly shaken supercells, in r²SCAN and in PBEsol. HSE06 has no fit of its own. It takes r²SCAN's, with the third order multiplied by 1.02, the ratio of the two methods' cubic forces in one shaken supercell.", "The conductivity is the lattice's alone, with three-phonon, four-phonon and natural isotope scattering, and is a mean over directions unless one is named. Relaxation times were summed over a mesh of 29,791 wavevectors, except in the three lowest branches, which our own script summed over 6,000 distinct ones that crowd towards Γ. There the three- and four-phonon rates are interpolated, with the three-phonon ones near Γ calculated on meshes two and four times as fine. For longer waves than were calculated, both are taken to fall as the square of the frequency. What the full solution of the Boltzmann equation adds to the relaxation times' result was taken from a mesh of 9,261 wavevectors, and the tunnelling between branches was added."], "known_error": "This method missed our pass mark against measurements at 300 K. For 11 impurities that give few free carriers, r²SCAN's added thermal resistivity is typically off by a factor of 1.6, either way, where the mark was 1.5. The worst three are off by 2.5 to 3, and the conductivity itself typically by 22%. Of 21 pairs of their samples that differ clearly, 15 are in the right order. A twelfth impurity gave no result. No interstitial is in that check. It's much worse for dopants that give free carriers. For five in Si, 3C-SiC and GaN, the measured added resistivity is typically four times r²SCAN's, and can be far more, probably because the carriers' own scattering is left out. So these values aren't those of a crystal with that many free carriers. The change in the force constants is cut off beyond the nearest atoms, in every method alike. Against r²SCAN's own forces for a frozen sound wave, on ten dopants, that put the bonds' part of the scattering off by about 10% in the middle of the acoustic band, and by a typical factor of 1.5 (2.7 at worst) at the lowest frequencies tested, either way. Against published calculations of 12 defects, r²SCAN's added resistivity is within 40% for nine. For three shallow dopants it's about two to four times smaller than theirs, which we haven't explained."}, "results": {"r²SCAN": {"mean_conductivity_at_300_K_without_free_carriers_W_per_m_K": {"pure": 477, "1e17 per cm³": 476, "1e18 per cm³": 468, "1e19 per cm³": 413, "1e20 per cm³": 262, "1e21 per cm³": 118}, "defects_per_cm3_that_lower_it_by": {"a tenth": 6.8e+18, "half": 1.4e+20}, "with_1e20_defects_per_cm3": {"fall_at_300_K_percent": 45, "added_thermal_resistivity_at_300_K_m_K_per_kW": 1.7, "conductivity_at_300_K_with_part_of_the_scattering_W_per_m_K": {"the change of the bonds alone, as if the guest had no mass": 291}, "other_conductivities_W_per_m_K": {"at 200 K": {"pure": 921, "with_defects": 433}, "at 400 K": {"pure": 317, "with_defects": 192}, "at 600 K": {"pure": 190, "with_defects": 129}, "with boundaries that limit free paths to 20 nm, at 300 K": {"pure": 37.9, "with_defects": 27.2}, "with boundaries that limit free paths to 100 nm, at 300 K": {"pure": 115, "with_defects": 61.4}, "with boundaries that limit free paths to 1000 nm, at 300 K": {"pure": 282, "with_defects": 130}}, "below_which_half_of_the_heat_is_carried_by_relaxation_times_at_300_K": {"frequency_THz": {"pure": 5.7}, "free_path_nm": {"pure": 470}}, "mean_scattering_rates_of_phonons_at_300_K_per_ns": {"2 THz": {"by_the_defects": 0.13, "by_their_bonds_alone": 0.07, "in_the_pure_crystal": 1.9}, "3 THz": {"by_the_defects": 0.76, "by_their_bonds_alone": 0.41, "in_the_pure_crystal": 9.2}, "4 THz": {"by_the_defects": 2.8, "by_their_bonds_alone": 1.5, "in_the_pure_crystal": 8.1}, "6 THz": {"by_the_defects": 20, "by_their_bonds_alone": 9.9, "in_the_pure_crystal": 25}, "8 THz": {"by_the_defects": 120, "by_their_bonds_alone": 69, "in_the_pure_crystal": 28}, "12 THz": {"by_the_defects": 200, "by_their_bonds_alone": 190, "in_the_pure_crystal": 100}}}, "lowest_resonance": {"frequency_THz": 10}, "the_guest's_neighbours": [{"to": "4 C", "distance_Å": 1.89, "stretching_constant_eV_per_Å2": 12.5}, {"to": "6 Si", "distance_Å": 2.38, "stretching_constant_eV_per_Å2": 9.3}], "principal_stiffnesses_against_moving_that_atom_alone_eV_per_Å2": {"Al": [31.2, 31.2, 31.2]}}, "HSE06": {"mean_conductivity_at_300_K_without_free_carriers_W_per_m_K": {"pure": 517, "1e17 per cm³": 516, "1e18 per cm³": 507, "1e19 per cm³": 444, "1e20 per cm³": 275, "1e21 per cm³": 122}, "defects_per_cm3_that_lower_it_by": {"a tenth": 6.3e+18, "half": 1.2e+20}, "with_1e20_defects_per_cm3": {"fall_at_300_K_percent": 47, "added_thermal_resistivity_at_300_K_m_K_per_kW": 1.7, "conductivity_at_300_K_with_part_of_the_scattering_W_per_m_K": {"the change of the bonds alone, as if the guest had no mass": 308}, "other_conductivities_W_per_m_K": {"at 200 K": {"pure": 986, "with_defects": 450}, "at 400 K": {"pure": 344, "with_defects": 203}, "at 600 K": {"pure": 207, "with_defects": 137}, "with boundaries that limit free paths to 20 nm, at 300 K": {"pure": 39.1, "with_defects": 28.0}, "with boundaries that limit free paths to 100 nm, at 300 K": {"pure": 121, "with_defects": 63.6}, "with boundaries that limit free paths to 1000 nm, at 300 K": {"pure": 305, "with_defects": 136}}, "below_which_half_of_the_heat_is_carried_by_relaxation_times_at_300_K": {"frequency_THz": {"pure": 5.8}, "free_path_nm": {"pure": 510}}, "mean_scattering_rates_of_phonons_at_300_K_per_ns": {"2 THz": {"by_the_defects": 0.13, "by_their_bonds_alone": 0.066, "in_the_pure_crystal": 1.9}, "3 THz": {"by_the_defects": 0.76, "by_their_bonds_alone": 0.4, "in_the_pure_crystal": 8.5}, "4 THz": {"by_the_defects": 2.8, "by_their_bonds_alone": 1.5, "in_the_pure_crystal": 7.4}, "6 THz": {"by_the_defects": 21, "by_their_bonds_alone": 10, "in_the_pure_crystal": 22}, "8 THz": {"by_the_defects": 120, "by_their_bonds_alone": 71, "in_the_pure_crystal": 28}, "12 THz": {"by_the_defects": 210, "by_their_bonds_alone": 190, "in_the_pure_crystal": 91}}}, "lowest_resonance": {"frequency_THz": 10}, "the_guest's_neighbours": [{"to": "4 C", "distance_Å": 1.88, "stretching_constant_eV_per_Å2": 12.6}, {"to": "6 Si", "distance_Å": 2.36, "stretching_constant_eV_per_Å2": 9.9}], "principal_stiffnesses_against_moving_that_atom_alone_eV_per_Å2": {"Al": [31.4, 31.4, 31.4]}}, "PBEsol": {"mean_conductivity_at_300_K_without_free_carriers_W_per_m_K": {"pure": 463, "1e17 per cm³": 462, "1e18 per cm³": 454, "1e19 per cm³": 399, "1e20 per cm³": 246, "1e21 per cm³": 108}, "defects_per_cm3_that_lower_it_by": {"a tenth": 6.6e+18, "half": 1.2e+20}, "with_1e20_defects_per_cm3": {"fall_at_300_K_percent": 47, "added_thermal_resistivity_at_300_K_m_K_per_kW": 1.9, "conductivity_at_300_K_with_part_of_the_scattering_W_per_m_K": {"the change of the bonds alone, as if the guest had no mass": 276}, "other_conductivities_W_per_m_K": {"at 200 K": {"pure": 892, "with_defects": 405}, "at 400 K": {"pure": 306, "with_defects": 181}, "at 600 K": {"pure": 182, "with_defects": 122}, "with boundaries that limit free paths to 20 nm, at 300 K": {"pure": 37.5, "with_defects": 26.8}, "with boundaries that limit free paths to 100 nm, at 300 K": {"pure": 113, "with_defects": 59.7}, "with boundaries that limit free paths to 1000 nm, at 300 K": {"pure": 279, "with_defects": 126}}, "below_which_half_of_the_heat_is_carried_by_relaxation_times_at_300_K": {"frequency_THz": {"pure": 5.5}, "free_path_nm": {"pure": 510}}, "mean_scattering_rates_of_phonons_at_300_K_per_ns": {"2 THz": {"by_the_defects": 0.16, "by_their_bonds_alone": 0.082, "in_the_pure_crystal": 2.6}, "3 THz": {"by_the_defects": 0.93, "by_their_bonds_alone": 0.5, "in_the_pure_crystal": 8.7}, "4 THz": {"by_the_defects": 3.5, "by_their_bonds_alone": 1.9, "in_the_pure_crystal": 7.2}, "6 THz": {"by_the_defects": 28, "by_their_bonds_alone": 13, "in_the_pure_crystal": 25}, "8 THz": {"by_the_defects": 140, "by_their_bonds_alone": 98, "in_the_pure_crystal": 32}, "12 THz": {"by_the_defects": 220, "by_their_bonds_alone": 200, "in_the_pure_crystal": 100}}}, "lowest_resonance": {"frequency_THz": 10}, "the_guest's_neighbours": [{"to": "4 C", "distance_Å": 1.89, "stretching_constant_eV_per_Å2": 12.1}, {"to": "6 Si", "distance_Å": 2.37, "stretching_constant_eV_per_Å2": 9.3}], "principal_stiffnesses_against_moving_that_atom_alone_eV_per_Å2": {"Al": [29.9, 29.9, 29.9]}}}, "agreement": "At 300 K, 1e20 of these defects per cm³ lower the mean conductivity by 45% in r²SCAN, 47% in HSE06 and 47% in PBEsol. So the methods agree closely on the added resistivity, whose largest value is 1.12 times the smallest. The lowest resonance is at 10 THz in r²SCAN, 10 THz in HSE06 and 10 THz in PBEsol.", "structure": {"host": {"cell_in_Å": {"r²SCAN": {"a": 4.354}, "HSE06": {"a": 4.344}, "PBEsol": {"a": 4.358}}, "sites_in_r²SCAN": [["Si", "4a", 0.0, 0.0, 0.0], ["C", "4c", 0.25, 0.25, 0.25]], "starting_structure": "a measured one from the Crystallography Open Database"}, "the_guest's_place_in_r²SCAN_as_fractions_of_the_cell": [0.0, 0.0, 0.5], "nearby_atoms_in_r²SCAN_in_Å_from_the_guest_with_x_along_a_and_y_in_the_plane_of_a_and_b": [["Al", 0.0, 0.0, 0.0], ["C", -1.09, 1.09, 1.09], ["C", 1.09, -1.09, 1.09], ["C", -1.09, -1.09, -1.09], ["C", 1.09, 1.09, -1.09], ["Si", 0.0, 0.0, 2.38], ["Si", -2.38, 0.0, 0.0], ["Si", 0.0, 2.38, 0.0], ["Si", 0.0, -2.38, 0.0], ["Si", 2.38, 0.0, 0.0], ["Si", 0.0, 0.0, -2.38]]}, "notes": {"on all the methods": ["These values are for this defect alone, spread at random, with no clusters or precipitates. The higher concentrations may be far more than the crystal can dissolve.", "A charged defect comes with free carriers or with other defects that balance its charge, and their own scattering is left out, as is any heat that carriers conduct. For a shallow dopant, the free carriers can scatter more than the dopant does.", "The charge's pull on the ions is included only within the supercell. In 16 tests in r²SCAN, carrying it on to 11 Å by Coulomb's law typically raised the added resistivity by about 10% (from −4 to +21%), so it's probably a little low here, unless other charges screen that pull. The rates at the lowest frequencies typically rose by half, and at most nearly threefold, while some others fell. In 56 more tests it moved the lowest resonance by over 10% in about a tenth, and at most by a factor of two.", "Spin–orbit coupling is left out.", "In r²SCAN, the added resistivity at 1e20 per cm³ changes by 4.1% without the finest mesh of wavevectors, by relaxation times.", "The pure crystal's own force constants and scattering rates were calculated once beforehand, in 93 core-hours, which the runs below leave out.", "VASP prints its BRMIX warning once in a charged cell's first, rough run, since that starts from neutral atoms' density. That one is harmless."]}, "run_times": ["r²SCAN relaxation in VASP, 2 runs (65 to 217 atoms): 240 to 1,086 s each on 32 vCPUs (AMD EPYC).", "r²SCAN relaxation in VASP (65 atoms): 52 s on 16 vCPUs (AMD EPYC).", "r²SCAN force constants in VASP (65 atoms): 311 s on 16 vCPUs (AMD EPYC).", "the change in the force constants, and the supercell's stability, 4 runs: 1 to 2 s each on 4 vCPUs (AMD EPYC).", "r²SCAN force constants in VASP, 3 runs (217 atoms): 960 to 985 s each on 32 vCPUs (AMD EPYC).", "the T-matrix, and the Boltzmann equation in phono3py, 3 runs: 320 to 451 s each on 16 vCPUs (AMD EPYC).", "the scattering's phase shifts, for any resonances, 3 runs: 72 to 75 s each on 16 vCPUs (AMD EPYC, Intel Xeon).", "HSE06 relaxation in VASP (65 atoms): 150 s on 16 vCPUs (AMD EPYC).", "HSE06 force constants in VASP (65 atoms): 947 s on 16 vCPUs (Intel Xeon).", "PBEsol relaxation in VASP (65 atoms): 56 s on 16 vCPUs (AMD EPYC).", "PBEsol force constants in VASP (65 atoms): 121 s on 16 vCPUs (Intel Xeon)."]}